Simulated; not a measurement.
{"property": "how strain changes a hop's barrier", "host": "C54 TiSi2", "formula": "TiSi2", "defect": "Ru on a site of Ti paired with a vacancy of Ti", "symbol": "Ru_Ti–v_Ti", "method": "Plane-wave PAW DFT, in a supercell of 96 sites with 4×4×4 k-points, Methfessel–Paxton smearing of 0.2 eV and the defect's own symmetry, at 0 K and without vibrations, dispersion or spin–orbit coupling. The starts are the lowest form and the highest saddle of the lowest path for long-range travel that a search with elastic bands had found in r²SCAN, without strain and with an older build. That path keeps the vacancy within 4.9 Å of the guest. PBEsol relaxed the atoms to 0.005 eV/Å without strain, and to 0.01 at each strain of the series. The saddle, to twice those forces, came from a minimum-mode search on 2×2×2 k-points that tested its curvature and order once but not its ends, and was mostly followed by relaxations across that mode and our own Newton steps along it. r²SCAN and RPBE each moved the atoms again, without strain. Each method has its own lattice and elastic constants, and its cutoff's middle is 390 eV in PBEsol, 450 eV in r²SCAN and 390 eV in RPBE. Each relaxed cell was searched for lower electronic states of that symmetry. A strained one starts from the unstrained structure and magnetic order, so another form may come lower under strain. Dipoles come from the stress less the perfect supercell's, averaged over the defect's own symmetry.", "known_error": "This kind missed its check against measurements. The main methods missed five measured migration volumes, all small and four of them in metals, by 93% of their mean size on average, and one in its sign. PBEsol came within 15% on average of ten activation volumes of diffusion in Cu, Ag, Au and Al, but those are mostly the vacancy's formation. Five interstitials' anisotropies at rest in bcc metals came within 4% on average, though four were measured only as one range. No compound or saddle's anisotropy was checked. The k-mesh suits the barrier and the migration volume, in which its error mostly cancels, but is coarse for each state's own relaxation volume and dipole. ", "definitions": "Strain and stress are positive in tension. The conventional cell's a lies along x and its b in the plane of x and y, and tensors are listed as xx, yy, zz, yz, xz and xy. The elastic dipole is minus the formation energy's slope in the strain, with the atoms' chemical potentials fixed. The relaxation volume is that energy's slope in the pressure, where 1 Å³ is 6.24 meV/GPa. It's the crystal's change of volume at a fixed number of sites. An atom's listed neighbours are only its nearest, and may leave out bonds that are over about a tenth longer. So these volumes and the series leave out the new site that a vacancy's atom may take elsewhere, which its formation volume and enthalpy would include. The barrier is the saddle's energy over the lowest form's, which needn't lie beside it, and leaves out the defect's formation. The migration dipole is the saddle's less the mean over the lowest form's orientations, and a positive migration volume means that pressure raises the barrier. Under biaxial strain the crystal is a film on the named plane with a free face, and under uniaxial stress a bar along the named direction with free sides, both by linear elasticity.", "notes": ["In this host the slopes under biaxial strain or uniaxial stress may depend on the k-mesh. In three of eight repeats on a finer k-mesh in non-cubic metals, a single defect's slope under biaxial strain or uniaxial stress moved by 12 to 17%, while its volume held.", "Another saddle on the path lay within 0.15 eV of this one, and could become the highest under strain.", "The series changes the barrier by more than the margin at which the search met another form and another path's top. No such rival was strained, so at the larger strains this needn't be the barrier to travel.", "Without strain, one such path runs only along one line, or any equivalent one, and the search found none as low that spreads further."], "host_crystal": {"space_group": "Fddd", "a_b_c_Å": {"PBEsol": [4.761, 8.179, 8.499], "r²SCAN": [4.779, 8.228, 8.52], "RPBE": [4.836, 8.321, 8.611]}, "volume_per_atom_Å3": {"PBEsol": 13.79, "r²SCAN": 13.96, "RPBE": 14.44}, "bulk_modulus_GPa": {"PBEsol": 151, "r²SCAN": 147, "RPBE": 133}, "elastic_constants_in_PBEsol_GPa": {"C11": 336, "C12": 31, "C13": 87, "C22": 338, "C23": 27, "C33": 428, "C44": 76, "C55": 111, "C66": 124}}, "lowest_form": {"structure_in_PBEsol": {"point_group_within_0.04_Å": "1", "in_words": "One Ru has 10 Si at 2.50 to 2.76 Å, and lies on a site of Ti, which in the perfect crystal has 10 neighbours at a mean 2.66 Å. A site of Ti, which in the perfect crystal has 10 neighbours at a mean 2.66 Å, is empty, with 4 Si at 2.38 to 2.41 Å and 6 Si at 2.70 to 2.78 Å from its middle.", "nearest_atoms_Å": ["Ru 0.60 1.02 1.07", "Si 0.49 -0.40 -3.08", "Si 0.50 -1.65 0.97", "Si -1.74 -0.43 0.96", "Si -1.72 -1.67 -3.11", "Si 1.77 0.30 -1.02", "Si 1.78 1.75 3.16", "Si -0.62 0.27 3.14", "Si -0.60 1.75 -1.04", "Si 1.75 -2.35 -1.09", "Si -2.96 0.31 -1.09", "Si -2.98 -2.39 -1.06", "Si -1.80 2.37 1.08", "Si 2.99 -0.34 1.09", "Si 3.00 2.39 1.04", "Si -0.61 -3.77 -1.08", "Si 0.59 3.79 1.06"]}, "Bader_charges_and_volumes_in_PBEsol": "Ru -0.77 e and 17.5 Å³; the perfect host's Si -0.54 e and 15.6 Å³; the perfect host's Ti +1.08 e and 10.2 Å³", "elastic_dipole_eV": {"PBEsol": [-12.2, -6.7, -7.9, 1.7, -0.2, 0.7], "r²SCAN": [-12.8, -6.1, -8.3, 1.7, -0.2, 0.6], "RPBE": [-11.6, -5.9, -7.8, 1.5, -0.2, 0.5]}, "relaxation_volume_Å3": {"PBEsol": -9.5, "r²SCAN": -9.8, "RPBE": -10.0}}, "saddle": {"structure_in_PBEsol": {"point_group_within_0.04_Å": "1", "in_words": "One Ru has 9 Si at 2.50 to 2.76 Å, and lies on a site of Ti, which in the perfect crystal has 10 neighbours at a mean 2.66 Å. One Ti lies between the sites, with 4 Si at 2.37 to 2.49 Å. A site of Ti, which in the perfect crystal has 10 neighbours at a mean 2.66 Å, is empty, with 2 Si at 2.40 Å, 6 Si at 2.66 to 2.75 Å and 2 Si at 3.00 to 3.12 Å from its middle. A site of Ti, which in the perfect crystal has 10 neighbours at a mean 2.66 Å, is empty, with 2 Si at 2.40 Å, 6 Si at 2.63 to 2.81 Å and 2 Si at 3.02 to 3.03 Å from its middle. The host's other largest moves are Si by 0.40 Å and Si by 0.31 Å.", "nearest_atoms_Å": ["Ru 2.23 -2.31 0.80", "Ti -0.70 0.72 -0.25", "Si 1.29 1.22 -1.44", "Si 0.91 2.47 2.83", "Si -2.81 0.38 0.85", "Si -2.46 -0.86 -3.37", "Si -0.23 0.47 -3.33", "Si -1.31 1.12 2.79", "Si -0.11 -1.30 0.94", "Si -1.39 2.80 -1.43", "Si 3.40 -3.01 -1.30", "Si 3.40 -1.55 2.90", "Si 1.00 -3.04 2.89", "Si 1.00 -1.39 -1.27", "Si -2.54 3.04 0.76", "Si 2.17 0.39 0.78", "Si 2.21 -5.04 0.77", "Si -3.71 1.19 -1.33", "Si 4.63 -3.65 0.82", "Si -3.75 -1.57 -1.31"]}, "Bader_charges_and_volumes_in_PBEsol": "Ru -0.76 e and 17.2 Å³; Ti +1.08 e and 11.9 Å³", "elastic_dipole_eV": {"PBEsol": [-3.7, 0.0, 1.8, -5.7, -8.0, -1.6], "r²SCAN": [-3.6, 1.3, 1.8, -5.5, -7.5, -2.0], "RPBE": [-2.7, 1.2, 1.5, -5.1, -6.8, -1.7]}, "relaxation_volume_Å3": {"PBEsol": -0.9, "r²SCAN": -0.3, "RPBE": -0.1}}, "hop": {"largest_moves_between_its_ends": "Ti by (-1.2, -2.1, -2.2) Å", "barrier_eV": {"PBEsol": 4.27, "r²SCAN": 4.28, "RPBE": 3.97}, "migration_dipole_eV": {"PBEsol": [8.5, 6.7, 9.6, -5.7, -8.0, -1.6], "r²SCAN": [9.3, 7.4, 10.1, -5.5, -7.5, -2.0], "RPBE": [8.9, 7.1, 9.3, -5.1, -6.8, -1.7]}, "migration_volume_Å3": {"PBEsol": 8.6, "r²SCAN": 9.5, "RPBE": 9.9}, "slopes_of_the_barrier": {"meV_per_%_of_biaxial_strain": {"(0 0 1)": {"PBEsol": -127, "r²SCAN": -141, "RPBE": -134}}, "meV_per_%_of_strain_under_uniaxial_stress": {"[1 0 0]": {"PBEsol": -61, "r²SCAN": -69, "RPBE": -66}}}, "classical_rates_with_an_assumed_prefactor_of_1e13_per_s": {"at_400_°C": {"log10_of_hops_per_s": {"PBEsol": -18.9, "r²SCAN": -19.1, "RPBE": -16.7}, "factor_at_1_GPa_of_pressure": {"PBEsol": 0.4, "r²SCAN": 0.36, "RPBE": 0.34}, "range_of_the_methods_in_decades": 2.4}}}, "agreement_of_the_methods": "Each of the defect's volumes and slopes has 3 methods. Of the 5 that aren't close to zero, they agree on every sign, and their range is a median 11% of the largest size.", "series_in_PBEsol": {"hydrostatic_pressure": {"volume_change_%": [-1.5, 0.0, 1.5], "pressure_GPa": [2.35, 0.0, -2.19], "lowest_form": {"mean_distance_from_Ru_to_its_10_nearest_Si_Å": [2.637, 2.65, 2.663], "mean_distance_from_an_empty_site_of_Ti_to_its_neighbours_Å": [2.582, 2.598, 2.614]}, "saddle": {"mean_distance_from_Ru_to_its_9_nearest_Si_Å": [2.615, 2.626, 2.637], "mean_distance_from_an_empty_site_of_Ti_to_its_neighbours_less_any_that_has_left_its_site_Å": [2.707, 2.724, 2.742]}, "barrier_eV": [4.386, 4.265, 4.143]}, "biaxial_strain_on_(0 0 1)": {"strain_%": [-2.0, -1.0, 0.0, 1.0, 2.0], "stress_GPa": [-7.89, -3.73, 0.0, 3.33, 6.28], "volume_change_per_unit_strain": 1.73, "lowest_form": {"mean_distance_from_Ru_to_its_10_nearest_Si_Å": [2.614, 2.632, 2.65, 2.669, 2.687], "mean_distance_from_an_empty_site_of_Ti_to_its_neighbours_Å": [2.561, 2.579, 2.598, 2.617, 2.636]}, "saddle": {"mean_distance_from_Ru_to_its_9_nearest_Si_Å": [2.601, 2.614, 2.626, 2.639, 2.65], "mean_distance_from_an_empty_site_of_Ti_to_its_neighbours_less_any_that_has_left_its_site_Å": [2.683, 2.702, 2.724, 2.745, 2.768]}, "barrier_eV": [4.467, 4.379, 4.265, 4.127, 3.968]}, "uniaxial_stress_along_[1 0 0]": {"strain_%": [-1.0, 0.0, 1.0], "stress_GPa": [-3.27, 0.0, 3.06], "volume_change_per_unit_strain": 0.73, "lowest_form": {"mean_distance_from_Ru_to_its_10_nearest_Si_Å": [2.642, 2.65, 2.659], "mean_distance_from_an_empty_site_of_Ti_to_its_neighbours_Å": [2.59, 2.598, 2.606]}, "saddle": {"mean_distance_from_Ru_to_its_9_nearest_Si_Å": [2.623, 2.626, 2.629], "mean_distance_from_an_empty_site_of_Ti_to_its_neighbours_less_any_that_has_left_its_site_Å": [2.713, 2.724, 2.734]}, "barrier_eV": [4.32, 4.265, 4.198]}}, "run_times": ["PBEsol relaxation and search for lower states of the perfect supercell, in the DFT code (96 atoms): 91 s on 32 vCPUs (AMD EPYC).", "PBEsol relaxation and search for lower states, in the DFT code (95 atoms): 329 s on 32 vCPUs (Intel Xeon).", "PBEsol relaxations and searches for lower states under strain of the perfect supercell, in the DFT code, 3 runs (96 atoms): 197 to 378 s each on 32 vCPUs (AMD EPYC).", "PBEsol relaxations and searches for lower states under strain, in the DFT code, 3 runs (95 atoms): 403 to 957 s each on 32 vCPUs (Intel Xeon).", "PBEsol saddle search, in the DFT code (95 atoms): 142 s on 32 vCPUs (Intel Xeon).", "PBEsol saddle search and search for lower states, in the DFT code (95 atoms): 161 s on 32 vCPUs (AMD EPYC).", "PBEsol saddle searches and searches for lower states under strain, in the DFT code, 3 runs (95 atoms): 317 to 1,019 s each on 32 vCPUs (AMD EPYC, Intel Xeon).", "r²SCAN relaxation and search for lower states of the perfect supercell, in the DFT code (96 atoms): 160 s on 32 vCPUs (AMD EPYC).", "r²SCAN relaxation and search for lower states, in the DFT code (95 atoms): 772 s on 32 vCPUs (Intel Xeon).", "r²SCAN saddle search and search for lower states, in the DFT code (95 atoms): 330 s on 32 vCPUs (AMD EPYC).", "RPBE relaxation and search for lower states of the perfect supercell, in the DFT code (96 atoms): 89 s on 32 vCPUs (AMD EPYC).", "RPBE relaxation and search for lower states, in the DFT code (95 atoms): 158 s on 32 vCPUs (AMD EPYC).", "RPBE saddle search and search for lower states, in the DFT code (95 atoms): 211 s on 32 vCPUs (AMD EPYC)."]}